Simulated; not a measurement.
{"formula": "K2Mn3S4", "space_group": "P2/c", "property": "surface energy and band edges", "of": {"face": "(0 0 1)", "termination": "half a plane of KMn, with S at 0.83 Å beneath it as cut"}, "method": {"name": "r²SCAN on a slab, with HSE06 for the band edges that are marked so", "program": "dft", "known_error": "Magnets with a gap are untested, and on ten faces of other crystals ionisation energies were on average 0.8 eV too low in r²SCAN and 0.4 eV off in HSE06, and up to 1.7 and 1.1 too low."}, "notes": ["The slab was started in the crystal's magnetic order, and no other was tried at the face.", "The band edges are the crystal's own, and leave out the face's states in the gap.", "The moments are sizes, for each element's outermost atoms, however deep those lie. Each is within a sphere whose radius is about 0.4 of its atom's shortest bond, so a change in that bond at the face changes the value by that alone.", "The cut leaves half of one plane on each side, and a face that ends in a whole plane can have very different values.", "The cut breaks 14.6 K–S (3.32 to 3.51 Å) and 4.9 Mn–S (2.40 Å) bonds per nm², besides 2.4 Mn–Mn (2.92 Å) contacts, for the two new faces together.", "The slab's atoms weren't shaken in DFT, so any distortion that orders the orbitals at the face may have been missed. In our tests with a U on six faces whose ions have a choice of orbitals, shaking lowered two surface energies, by 12 and 23%.", "The slab is bare and stoichiometric. A learned potential (PET-OMat) chose its cut and starting positions, from which r²SCAN relaxed it, with its middle held. A reconstruction may have been missed.", "The remaining notes are on the crystal's structure and ground state.", "r²SCAN can choose the wrong magnetic order, or give one to a crystal that really has none."], "caution": "Some of these results are doubtful; see the notes after them.", "structure": {"cell": {"a": 7.211, "b": 5.718, "c": 11.077, "beta": 112.48}, "sites": [["K", "2a", 0, 0, 0], ["K", "2e", 0, 0.4872, 0.25], ["Mn", "2f", 0.5, 0.7504, 0.25], ["Mn", "4g", 0.4994, 0.2499, 0.0134], ["S", "4g", 0.291, 0.0236, 0.8307], ["S", "4g", 0.2912, 0.4756, 0.5653]], "relaxed_in": "r²SCAN", "starting_structure": "a calculated one from the Materials Project", "slab": {"atoms": 108, "thickness_A": 30.7, "surface_cell": {"a": 7.21, "b": 11.44, "gamma": 90.0}}}, "values": {"surface_energy_J_per_m2": 0.63, "ionisation_energy_eV": 3.76, "electron_affinity_eV": 1.63, "ionisation_energy_hse06_eV": 4.4, "electron_affinity_hse06_eV": 1.04, "gap_at_face_eV": 1.56, "empty_surface_states_below_conduction_bottom_eV": 0.56, "tensile_surface_stress_averaged_over_directions_N_per_m": 0.8, "outer_atoms_move_out_from_slab_middle_A": {"Mn": -0.55, "K": -0.1}, "moment_within_spheres_of_topmost_atoms_μB": {"Mn": 4.19}, "their_moment_within_spheres_in_the_crystal_μB": {"Mn": 4.08}}, "ground_state": {"method": "r²SCAN", "program": "dft", "energy_above_hull_meV_per_atom": 0, "magnetic_order": "antiferromagnetic"}, "notes_on_the_results": {"notes": ["Relaxing forms new Mn–S bonds of 2.47 Å in place of severed ones.", "It moves Mn atoms by up to 2.0 Å, so the values are of a face that has rearranged, and may no longer end as it was cut.", "Another cut of this face gives 0.64 J/m².", "The remaining notes are on the crystal's structure and ground state.", "Without a U, the gap in r²SCAN of a compound with moments on an open d shell can be several times too narrow."]}, "run_times": {"this_property": ["The learned potential PET-OMat, first guess at the structure, which DFT may not use (18 atoms): 14 s on 4 vCPUs (Intel Xeon).", "The learned potential PET-OMat, screening and relaxations of candidate slabs, 4 runs: from 2.5 min (at most 96 atoms, 1 face) to 5.2 min (at most 96 atoms, 16 faces) on 16 vCPUs (AMD EPYC), summing to 14 min.", "r²SCAN single point, 19 runs (spin-polarised): from 24 s (36 atoms, 6 k-points, cell with vacuum) to 7.6 min (54 atoms, 60 k-points, cell with vacuum) on 16 vCPUs (AMD EPYC), summing to 42 min.", "r²SCAN single point, 2 runs (18 atoms, 32 k-points, spin-polarised): 31 to 33 s each on 4 vCPUs (AMD EPYC).", "r²SCAN relaxation in a fixed cell, 9 runs (spin-polarised, cell with vacuum): from 37 s (36 atoms, 6 k-points, 4 steps) to 7.2 min (54 atoms, 28 k-points, 7 steps) on 16 vCPUs (AMD EPYC), summing to 30 min.", "r²SCAN single point with band energies, 3 runs (spin-polarised, cell with vacuum): from 2.8 min (54 atoms, 8 k-points, bands at 22 k-points) to 7.3 min (108 atoms, 6 k-points, bands at 17 k-points) on 16 vCPUs (AMD EPYC), summing to 16 min.", "r²SCAN single point with band energies (18 atoms, 18 k-points, bands at 1 k-point, spin-polarised): 24 s on 4 vCPUs (AMD EPYC).", "HSE06 single point with band energies (18 atoms, 18 k-points, bands at 4 k-points, spin-polarised): 42 s on 16 vCPUs (AMD EPYC).", "HSE06 single point, 4 runs (spin-polarised, cell with vacuum): from 2.8 min (36 atoms, 6 k-points) to 6.4 min (36 atoms, 8 k-points) on 16 vCPUs (AMD EPYC), summing to 20 min.", "Together these used 33 vCPU-hours.", "These runs were for 5 cuts of its faces together."]}}